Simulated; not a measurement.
{"formula": "Sc11Co4Al9", "space_group": "Cmmm", "property": "Bader charges", "method": {"name": "r²SCAN, with Bader's analysis of the density", "program": "our DFT code", "known_error": "In our tests on over 100 crystals, our DFT code's and VASP's mean charges of an element differed by 0.01 e in the median, and by about 0.3 e at most, in perchlorates, where our DFT code's match a calculation with all the electrons."}, "notes": ["Sites are numbered by element in the order of the structure's list, and are given only where an element's atoms differ by 0.05 e or more.", "A Bader charge is not an oxidation state: in a salt it's usually smaller, and in an alloy it also counts how the atoms share the space.", "Our own script averages the atoms' charges, and gives any maximum of the density on a bond between two like atoms of a non-metal or metalloid to those atoms.", "Electrons between the atoms, as in an electride, count as an atom's unless the density has a maximum there.", "The remaining notes are on the crystal's structure and ground state.", "r²SCAN can give a metal moments that are too large, or that the real one lacks, and can choose the wrong order."], "caution": "The crystal's structure or ground state is in some doubt; see the notes after the results.", "values": {"mean_charges_e": {"Sc": 1.37, "Co": -1.78, "Al": -0.89}, "charges_of_unlike_sites_e": {"Sc1": 1.3, "Sc2": 1.44, "Sc3": 1.32, "Sc4": 1.46, "Sc5": 1.34, "Al1": -0.58, "Al2": -0.95, "Al3": -0.9}, "mean_basin_volumes_Å3": {"Sc": 11.9, "Co": 21.1, "Al": 23.8}}, "structure": {"cell": {"a": 13.31, "b": 19.932, "c": 3.24}, "sites": [["Sc", "2a", 0, 0, 0], ["Sc", "4g", 0.3092, 0, 0], ["Sc", "4i", 0, 0.1611, 0], ["Sc", "4i", 0, 0.3742, 0], ["Sc", "8p", 0.242, 0.171, 0], ["Co", "8q", 0.1553, 0.3983, 0.5], ["Al", "2c", 0.5, 0, 0.5], ["Al", "8q", 0.1024, 0.267, 0.5], ["Al", "8q", 0.1497, 0.0697, 0.5]], "relaxed_in": "r²SCAN", "starting_structure": "a calculated one from the Alexandria database"}, "ground_state": {"method": "r²SCAN", "program": "our DFT code", "energy_above_hull_meV_per_atom": 0, "magnetic_order": "antiferromagnetic", "kind_of_order_is_decided_in_this_method": false}, "notes_on_the_results": {"notes": ["The remaining notes are on the crystal's structure and ground state.", "The magnetic order is undecided, since the lowest states are too close to rank with confidence."]}, "run_times": {"this_property": ["Our DFT code, r²SCAN single point with Bader charges (24 atoms, 216 k-points, spin-polarised): 2.7 min on 16 vCPUs (AMD EPYC)."]}}